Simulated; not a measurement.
{"material": "amorphous SiO₂/largely crystalline HfO₂ with an oxide layer of 75% Yb and 25% Be", "family": "dipole layers between amorphous silica and largely crystalline hafnia", "design": {"dopant": "Be", "codopant": "Yb", "share": 75}, "added_cations_1e14_per_cm2": {"Be": 1.81, "Yb": 5.44}, "method": "Learned potentials made this structure. NEP89 quenched the two films, and PET-MAD relaxed them, and then, with every mass set to 25 u, melted the middle of the stack at 5000 K, held it at 3200 K for 4.5 ps, cooled it to 1400 K in 9 ps and then to 100 K, and relaxed it. r²SCAN in VASP at 420 eV (PAW, Γ point, dipole correction) then relaxed it for up to 12 steps, towards 0.12 eV/Å. Atoms tagged 0 stayed where the potentials put them, and those tagged 2 moved as one body. A threshold shift is the vacuum step of a blank, which is the same stack with a layer of HfO₂, less this stack's. The learned potential is poor for open 4f shells, so it melted Lu in place of Yb, and only the DFT relaxation tells the two apart. There Yb is trivalent, with its 4f electrons held in the core, so their levels are left out of the gap. Our DFT code has no PAW file of Eu, Gd or Yb with 4f in the core, so VASP calculated these cells. The undoped ones are our DFT code's.", "check_against_measurements": "This method missed its check: for six elements, differences between mean shifts were 0.32 V off, where 0.25 was allowed and predicting no change gives 0.44. That supports a large change's direction, and not its size. The other quantities are unchecked. No measured shift was compared for Be. No measured shift was compared for Yb.", "limits": "There is no silicon channel, gate metal or fixed charge, and the layer was put at the interface by hand. The potentials have no explicit long-range electrostatics. PET-MAD's energies favour large dipoles more than r²SCAN's do, so it probably exaggerates differences between layers. The slab's free faces can set its gap. The melt's height is fixed by an assumed volume for each oxide, which the added thickness mostly repeats.", "note": "This is one small glass. Its step scatters from glass to glass by 0.6 to 1.2 V, depending on the layer, so only the mean of many is a prediction. A state's shares are of its weight inside VASP's PAW spheres, and another division would give other shares.", "zero_of_the_shifts": "The blank only adds HfO₂ to HfO₂, which should shift nothing, yet its vacuum step lies 0.26 ± 0.05 V from that of the stack with no layer, for an unknown cause. So the zero of these shifts is unsure by about that much, and those from the blank were mostly more negative than the measured ones.", "threshold_shift_of_all_cells_V": {"mean": -0.31, "standard_error": 0.082, "cells": 125, "mean_from_the_stack_with_no_layer": -0.051}, "r2SCAN": {"vacuum_step_hafnia_less_silica_eV": -0.141, "slab_gap_eV": 3.604, "highest_filled_state_shares": {"O": 0.93, "Si": 0.0, "Hf": 0.06, "Be": 0.0, "Yb": 0.02}, "lowest_empty_state_shares": {"O": 0.64, "Si": 0.31, "Hf": 0.0, "Be": 0.0, "Yb": 0.05}, "threshold_shift_V": -1.519, "largest_force_left_eV_per_angstrom": 0.349, "dopants": {"Be": {"effective_coordination_number": 3.48, "oxygen_bond_angstrom": 1.621, "share_of_its_oxygens_on_Si": 0.14, "share_of_its_oxygens_on_Hf": 1.0}, "Yb": {"effective_coordination_number": 4.98, "oxygen_bond_angstrom": 2.188, "share_of_its_oxygens_on_Si": 0.42, "share_of_its_oxygens_on_Hf": 0.58}}, "Si_O_Si_bridges": 41, "oxygens_on_one_Si": 13, "O_O_bonds": 0}, "structure_from_the_learned_potentials": {"cell_angstrom": [10.5, 10.5, 29.0], "elements": "O O O O O O Si O O O O Si O Si O O O O O O Si Si O O O Si O O Si Si O O Si O O O Si Si O O O Si O Si O Si O O O O O Si Si Si O O Si Si O Si O Si O Si O O O Si O O O Si O Hf Hf O O Hf O Hf Hf O O Hf O O Hf O O O O O Hf Hf Hf O O O O O O Hf O Hf O O O Hf O Hf O Hf Hf Hf O O Hf O O O O O O Hf O O O O O O O O Hf O O O Hf Hf O O Hf Hf O O Be O Yb O O O O O O O Yb Yb Be Yb O Yb O O Yb", "tags": "0111001010010010101010111001010000101100101101000110011100100100110111011222112211222222211111112221222212221112211111212111122211211221212221111111111111111111111", "positions_angstrom": [[5.513, 0.102, 5.653], [9.549, 0.647, 9.892], [9.6, 7.828, 14.265], [6.075, 7.173, 10.725], [1.048, 9.253, 6.416], [4.401, 6.578, 8.541], [4.296, 3.411, 9.637], [0.268, 1.223, 5.612], [4.314, 0.401, 15.826], [9.171, 1.807, 7.598], [7.974, 6.078, 5.483], [5.21, 2.873, 12.651], [6.774, 4.021, 6.462], [9.333, 6.546, 8.225], [7.971, 0.184, 12.065], [2.059, 8.61, 8.73], [9.56, 8.823, 11.148], [5.366, 3.629, 8.543], [9.499, 6.616, 9.794], [2.837, 3.448, 9.103], [5.085, 7.698, 9.534], [8.251, 4.642, 6.262], [9.901, 6.315, 12.216], [6.871, 6.976, 13.502], [3.853, 3.307, 13.46], [6.03, 10.327, 8.667], [4.247, 4.987, 6.499], [6.189, 0.191, 10.22], [10.263, 1.562, 8.75], [2.315, 8.621, 10.3], [8.074, 7.434, 7.67], [4.642, 2.486, 6.244], [9.298, 1.867, 5.978], [9.106, 3.44, 5.54], [0.053, 0.517, 12.322], [2.879, 0.58, 6.152], [6.363, 0.042, 11.853], [10.073, 6.361, 13.827], [4.71, 0.629, 8.126], [7.489, 8.835, 5.557], [6.47, 3.749, 13.014], [4.408, 0.924, 6.536], [1.346, 7.505, 10.985], [1.668, 0.647, 12.044], [7.22, 0.104, 7.613], [4.897, 6.828, 16.576], [5.75, 8.758, 8.43], [9.016, 5.047, 7.651], [2.831, 7.26, 6.596], [1.969, 2.044, 11.245], [1.993, 10.047, 10.9], [1.318, 0.357, 6.532], [1.547, 7.996, 7.322], [1.605, 3.312, 10.327], [1.827, 4.624, 11.193], [3.789, 4.605, 18.282], [7.268, 7.373, 6.237], [4.265, 6.544, 6.919], [5.824, 9.125, 12.443], [5.257, 3.793, 6.931], [1.049, 0.831, 8.069], [5.749, 7.44, 12.378], [5.643, 7.14, 6.277], [7.098, 10.354, 6.001], [4.792, 3.303, 11.08], [3.898, 8.355, 10.422], [0.276, 7.023, 7.605], [9.414, 10.424, 11.35], [5.358, 8.106, 15.697], [0.288, 2.96, 9.445], [8.124, 0.929, 5.34], [10.208, 7.344, 11.047], [7.161, 9.437, 18.318], [0.43, 1.926, 23.23], [0.43, 7.181, 23.228], [5.683, 3.079, 23.651], [9.209, 1.95, 19.824], [5.553, 4.097, 17.548], [9.184, 8.33, 23.653], [9.181, 9.766, 22.124], [0.352, 6.159, 19.463], [0.387, 2.198, 17.952], [2.175, 8.328, 23.654], [7.43, 7.182, 23.233], [7.43, 0.677, 21.643], [3.93, 0.676, 21.641], [2.18, 4.515, 22.131], [5.681, 8.33, 23.66], [9.181, 5.888, 23.601], [5.769, 10.337, 20.11], [5.651, 4.827, 20.034], [0.299, 4.738, 17.868], [7.838, 8.434, 15.091], [7.675, 0.523, 19.536], [6.133, 1.162, 16.578], [9.306, 9.89, 19.876], [7.434, 3.403, 21.837], [3.93, 5.928, 21.646], [0.433, 5.919, 21.648], [6.612, 10.192, 15.215], [0.432, 3.394, 21.839], [3.93, 7.179, 23.232], [5.677, 0.639, 23.598], [2.179, 9.764, 22.123], [2.406, 3.496, 16.3], [0.43, 8.643, 21.83], [2.183, 5.886, 23.603], [5.682, 4.519, 22.127], [3.484, 7.098, 17.314], [4.043, 6.262, 19.511], [8.069, 7.368, 16.659], [5.68, 9.767, 22.129], [9.184, 4.517, 22.13], [3.96, 0.663, 19.502], [5.745, 6.283, 17.904], [9.207, 4.756, 19.977], [2.037, 3.591, 18.277], [2.244, 7.217, 19.696], [2.178, 3.076, 23.659], [4.351, 6.686, 12.7], [3.931, 3.402, 21.842], [0.384, 7.492, 17.884], [1.916, 4.729, 19.99], [7.233, 6.126, 19.509], [7.819, 1.502, 17.749], [9.179, 0.636, 23.597], [3.931, 8.65, 21.844], [0.43, 0.669, 21.645], [6.109, 2.985, 15.891], [5.104, 1.988, 18.229], [7.429, 5.929, 21.649], [5.656, 7.603, 19.86], [0.51, 0.827, 19.497], [9.181, 3.078, 23.656], [5.678, 5.888, 23.601], [4.258, 9.573, 18.355], [7.431, 1.933, 23.226], [9.2, 8.628, 17.888], [7.43, 8.65, 21.842], [2.179, 0.634, 23.595], [3.929, 1.929, 23.227], [9.129, 3.374, 18.352], [2.164, 10.028, 19.958], [2.382, 1.956, 19.397], [5.147, 9.626, 15.414], [5.194, 5.415, 15.761], [9.988, 1.102, 16.246], [8.919, 7.219, 19.43], [9.136, 3.115, 16.298], [5.55, 1.277, 12.541], [0.424, 10.136, 17.833], [2.555, 0.5, 13.326], [7.434, 4.491, 18.105], [0.774, 2.049, 14.917], [2.198, 8.648, 18.158], [2.915, 1.842, 14.89], [5.721, 9.018, 19.037], [2.816, 5.288, 12.917], [9.16, 5.204, 14.521], [0.359, 4.078, 15.576], [9.027, 9.712, 16.091], [1.112, 5.775, 14.141], [7.025, 4.927, 14.568]]}, "structure_after_r2SCAN": {"cell_angstrom": [10.5, 10.5, 29.0], "elements": "O O O O O O Si O O O O Si O Si O O O O O O Si Si O O O Si O O Si Si O O Si O O O Si Si O O O Si O Si O Si O O O O O Si Si Si O O Si Si O Si O Si O Si O O O Si O O O Si O Hf Hf O O Hf O Hf Hf O O Hf O O Hf O O O O O Hf Hf Hf O O O O O O Hf O Hf O O O Hf O Hf O Hf Hf Hf O O Hf O O O O O O Hf O O O O O O O O Hf O O O Hf Hf O O Hf Hf O O Be O Yb O O O O O O O Yb Yb Be Yb O Yb O O Yb", "tags": "0111001010010010101010111001010000101100101101000110011100100100110111011222112211222222211111112221222212221112211111212111122211211221212221111111111111111111111", "positions_angstrom": [[5.513, 0.102, 5.653], [9.542, 0.656, 9.882], [9.572, 8.003, 14.172], [6.1, 7.191, 10.72], [1.048, 9.253, 6.416], [4.401, 6.578, 8.541], [4.297, 3.432, 9.644], [0.268, 1.223, 5.612], [4.369, 0.608, 15.757], [9.171, 1.807, 7.598], [7.974, 6.078, 5.483], [5.275, 2.923, 12.632], [6.774, 4.021, 6.462], [9.333, 6.546, 8.225], [7.988, 0.168, 12.064], [2.059, 8.61, 8.73], [9.597, 8.84, 11.086], [5.366, 3.629, 8.543], [9.505, 6.602, 9.786], [2.837, 3.448, 9.103], [5.097, 7.696, 9.538], [8.251, 4.642, 6.262], [9.884, 6.353, 12.204], [6.907, 7.013, 13.479], [3.912, 3.362, 13.435], [6.03, 10.327, 8.667], [4.247, 4.987, 6.499], [6.209, 0.193, 10.213], [10.263, 1.562, 8.75], [2.325, 8.615, 10.303], [8.074, 7.434, 7.67], [4.642, 2.486, 6.244], [9.298, 1.867, 5.978], [9.106, 3.44, 5.54], [0.063, 0.532, 12.309], [2.879, 0.58, 6.152], [6.378, 0.064, 11.847], [10.068, 6.527, 13.803], [4.71, 0.629, 8.126], [7.489, 8.835, 5.557], [6.551, 3.772, 13.006], [4.408, 0.924, 6.536], [1.358, 7.478, 10.956], [1.68, 0.656, 12.052], [7.22, 0.104, 7.613], [4.935, 7.064, 16.429], [5.75, 8.758, 8.43], [9.016, 5.047, 7.651], [2.831, 7.26, 6.596], [1.982, 2.02, 11.202], [2.005, 10.022, 10.939], [1.318, 0.357, 6.532], [1.547, 7.996, 7.322], [1.609, 3.312, 10.327], [1.857, 4.606, 11.222], [3.785, 4.919, 18.186], [7.268, 7.373, 6.237], [4.265, 6.544, 6.919], [5.822, 9.156, 12.437], [5.257, 3.793, 6.931], [1.049, 0.831, 8.069], [5.785, 7.467, 12.378], [5.643, 7.14, 6.277], [7.098, 10.354, 6.001], [4.841, 3.354, 11.07], [3.906, 8.359, 10.409], [0.276, 7.023, 7.605], [9.427, 10.428, 11.339], [5.496, 8.325, 15.564], [0.285, 2.963, 9.445], [8.124, 0.929, 5.34], [10.218, 7.351, 11.022], [7.184, 9.726, 18.198], [0.46, 2.228, 23.082], [0.46, 7.483, 23.08], [5.713, 3.381, 23.504], [9.223, 2.229, 19.699], [5.546, 4.346, 17.503], [9.214, 8.633, 23.505], [9.211, 10.068, 21.976], [0.38, 6.41, 19.336], [0.387, 2.483, 17.831], [2.205, 8.631, 23.506], [7.46, 7.484, 23.085], [7.46, 0.979, 21.496], [3.96, 0.979, 21.494], [2.21, 4.817, 21.983], [5.711, 8.632, 23.513], [9.211, 6.19, 23.454], [5.794, 10.614, 19.98], [5.696, 5.098, 19.884], [0.329, 4.993, 17.73], [7.839, 8.619, 15.066], [7.702, 0.798, 19.416], [6.176, 1.392, 16.516], [9.336, 10.18, 19.74], [7.464, 3.705, 21.689], [3.96, 6.23, 21.498], [0.463, 6.222, 21.501], [6.68, 10.443, 15.145], [0.462, 3.696, 21.691], [3.96, 7.481, 23.085], [5.707, 0.941, 23.45], [2.209, 10.066, 21.975], [2.465, 3.695, 16.207], [0.46, 8.946, 21.682], [2.213, 6.188, 23.455], [5.712, 4.821, 21.979], [3.491, 7.405, 17.051], [4.108, 6.567, 19.405], [8.096, 7.592, 16.652], [5.71, 10.069, 21.981], [9.214, 4.819, 21.982], [3.98, 0.909, 19.384], [5.727, 6.546, 17.8], [9.228, 5.038, 19.831], [2.062, 3.862, 18.163], [2.305, 7.462, 19.528], [2.208, 3.378, 23.512], [4.376, 6.718, 12.675], [3.961, 3.704, 21.694], [0.406, 7.755, 17.793], [1.895, 4.969, 19.87], [7.282, 6.407, 19.361], [7.878, 1.744, 17.624], [9.209, 0.938, 23.449], [3.961, 8.952, 21.696], [0.46, 0.972, 21.497], [6.127, 3.21, 15.85], [5.147, 2.241, 18.155], [7.459, 6.231, 21.501], [5.718, 7.878, 19.736], [0.538, 1.107, 19.36], [9.211, 3.38, 23.508], [5.708, 6.19, 23.453], [4.282, 9.807, 18.257], [7.461, 2.235, 23.078], [9.24, 8.887, 17.814], [7.46, 8.953, 21.694], [2.209, 0.936, 23.447], [3.959, 2.231, 23.079], [9.139, 3.647, 18.228], [2.18, 10.303, 19.819], [2.419, 2.203, 19.215], [5.23, 9.857, 15.332], [5.246, 5.622, 15.67], [9.934, 1.325, 16.161], [8.957, 7.494, 19.343], [9.113, 3.365, 16.182], [5.581, 1.32, 12.513], [0.447, 10.412, 17.709], [2.57, 0.552, 13.337], [7.448, 4.768, 17.959], [0.761, 2.241, 14.843], [2.221, 8.902, 18.0], [2.892, 1.986, 14.841], [5.76, 9.293, 18.922], [2.84, 5.343, 12.949], [9.186, 5.386, 14.533], [0.384, 4.27, 15.518], [9.065, 9.888, 15.993], [1.12, 5.963, 14.112], [7.092, 4.95, 14.589]]}, "run_times": ["melt and quench of 2 cells with the learned potential PET-MAD, 64 runs (163 atoms): 3,358 to 9,322 s each on 4 vCPUs (AMD EPYC).", "r²SCAN relaxation in VASP, 128 runs (163 atoms): 1,114 to 22,033 s each on 16 vCPUs (AMD EPYC, Intel Xeon).", "HSE06 single point in VASP, 4 runs (163 atoms): 1,211 to 2,397 s each on 16 vCPUs (AMD EPYC, Intel Xeon)."]}